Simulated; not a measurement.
{"formula": "K4ZnP2", "space_group": "R-3m", "property": "orbital make-up of the electronic states", "method": {"name": "r²SCAN+rVV10, with Löwdin's projections of the states", "program": "our DFT code", "known_error": "In our tests on 61 crystals, our DFT code and VASP agreed within 0.05 eV on a centre and 1 point on a share nine times in ten, but another choice of orbitals often changes a share by 10 to 60% of itself, and typically moves a centre by 0.1 eV, or by 0.3 for an early metal's d and 0.7 for a metal's p."}, "notes": ["Our DFT code projects the states on free atoms' orbitals, made orthogonal by Löwdin's method, and our own script averages over energy, so counts and shares are approximate.", "A shell's centre is the mean energy of the middle 80% of its filled states, over all its element's atoms, and its marks are the means around their 10% and 90% points. Its count includes its share of the bonds, so a formally empty shell has one too.", "In our tests against measurement (in arXiv:1505.05245 and arXiv:2007.11150), r²SCAN put the d states of Zn and Cd 1.6 to 3.2 eV too high.", "Energies are from the valence-band top, and states are counted down to −17 eV. A shell may have gaps between its marks, so its centre is a mean and needn't be a level. Weight in a distant band can pull a mark far out, and the centre too.", "The shares of the highest filled and the lowest empty state are means over any states that are degenerate with them. Those within 0.3 eV can differ, since a flatter band nearby can outweigh that state.", "The remaining notes are on the crystal's structure and ground state.", "The gap in r²SCAN+rVV10 is typically 20 to 30% too narrow, by our tests."], "caution": "Some of these results are doubtful; see the notes after them.", "structure": {"cell": {"a": 5.591, "c": 25.972}, "sites": [["K", "6c", 0, 0, 0.2084], ["K", "6c", 0, 0, 0.384], ["Zn", "3a", 0, 0, 0], ["P", "6c", 0, 0, 0.0844]], "relaxed_in": "r²SCAN+rVV10", "starting_structure": "a measured one from the Crystallography Open Database"}, "values": {"filled_shells": {"K 3p": {"electrons_per_atom": 6.0, "centre_eV": -14.32, "lower_mark_eV": -14.5, "upper_mark_eV": -14.1}, "Zn 3d": {"electrons_per_atom": 9.9, "centre_eV": -6.62, "lower_mark_eV": -6.9, "upper_mark_eV": -6.4}, "P 3p": {"electrons_per_atom": 4.7, "centre_eV": -0.85, "lower_mark_eV": -2.5, "upper_mark_eV": -0.1}}, "shares_within_0.3_eV_of_the_valence_band_top_percent": {"P 3p": 91, "Zn 3d": 1, "the rest": 7}, "shares_within_0.3_eV_of_the_conduction_band_bottom_percent": {"P 3p": 8, "Zn 3d": 1, "the rest": 91}, "shares_of_the_highest_filled_state_percent": {"P 3p": 94, "Zn 3d": 1, "the rest": 5}, "shares_of_the_lowest_empty_state_percent": {"P 3p": 3, "Zn 3d": 1, "the rest": 96}}, "ground_state": {"method": "r²SCAN+rVV10", "program": "our DFT code", "energy_above_hull_meV_per_atom": 0, "magnetic_order": "none"}, "notes_on_the_results": {"notes": ["The highest energy at which K 3p holds most of the states is −14.12 eV, and the next band begins 4.55 eV above that.", "The rest of the states lies in shells that aren't named, such as most elements' outer s, or in no orbital, as between the atoms. At the conduction-band bottom it is so large that the named shells are a poor description. Most metals' empty p shells aren't projected on, so their neighbours' counts and shares take in part of that weight."]}, "run_times": {"this_property": ["Our DFT code, r²SCAN+rVV10 single point with density of states (7 atoms, 6×6×6 k-mesh, 12×12×12 k-mesh for the density of states): 14 s on 16 vCPUs (AMD EPYC)."]}}